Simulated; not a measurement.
{"formula": "KNa3Al4Ge4O16", "space_group": "P2_1", "property": "refractive index and optical absorption", "method": {"name": "r²SCAN by independent particles, moved to HSE06's gap, without excitons, local fields, phonons or spin–orbit coupling", "program": "dft", "known_error": "In our tests on 54 crystals with direct gaps over 1.2 eV, it missed the refractive index measured below the gap by 3% on average, while Abbe numbers were about a quarter too high, and absorption near the edge was often only half the measured."}, "notes": ["The remaining notes are on the crystal's structure and ground state.", "The gap in r²SCAN is typically 20 to 30% too narrow, by our tests."], "structure": {"cell": {"a": 9.999, "b": 8.589, "c": 10.191, "beta": 118.79}, "sites": [["K", "2a", 0.0157, -0.0009, 0.0093], ["Na", "2a", 0.0104, 0.5028, 0.4345], ["Na", "2a", 0.4294, 0.0009, 0.4536], ["Na", "2a", 0.4345, 0.5024, 0.0026], ["Al", "2a", 0.0898, 0.8146, 0.3452], ["Al", "2a", 0.2477, 0.8105, 0.9027], ["Al", "2a", 0.318, 0.3208, 0.2384], ["Al", "2a", 0.3517, 0.3121, 0.6639], ["Ge", "2a", 0.0893, 0.1901, 0.344], ["Ge", "2a", 0.2467, 0.1941, 0.901], ["Ge", "2a", 0.3182, 0.6828, 0.2402], ["Ge", "2a", 0.352, 0.693, 0.6654], ["O", "2a", 0.0204, 0.0029, 0.3437], ["O", "2a", 0.0539, 0.819, 0.7712], ["O", "2a", 0.0541, 0.1847, 0.7694], ["O", "2a", 0.1666, 0.2676, 0.5239], ["O", "2a", 0.1674, 0.7351, 0.525], ["O", "2a", 0.2242, 0.1743, 0.2821], ["O", "2a", 0.2244, 0.8303, 0.2817], ["O", "2a", 0.262, 0.3113, 0.0473], ["O", "2a", 0.2579, 0.5019, 0.2691], ["O", "2a", 0.2655, 0.6928, 0.0502], ["O", "2a", 0.3089, 0.0032, 0.957], ["O", "2a", 0.3615, 0.2837, 0.8384], ["O", "2a", 0.3622, 0.7197, 0.8395], ["O", "2a", 0.4026, 0.5031, 0.6494], ["O", "2a", 0.4838, 0.8129, 0.6487], ["O", "2a", 0.485, 0.1954, 0.6446]], "relaxed_in": "r²SCAN", "starting_structure": "a measured one from the Crystallography Open Database"}, "values": {"refractive_index_at_long_wavelengths": 1.58, "electronic_permittivity": 2.5, "refractive_index_at_589_nm": 1.59, "birefringence_at_long_wavelengths": 0.007, "birefringence_at_589_nm": 0.007, "abbe_number": 59, "onset_of_direct_absorption_at_1_per_μm_eV": 6.31, "onset_above_band_gap_eV": 0.54, "onset_of_direct_absorption_at_10_per_μm_eV": 6.81, "direct_absorption_at_589_nm_per_μm": 0, "efficiency_of_an_ideal_solar_cell_0.5_μm_thick_by_direct_absorption_percent": 0.0}, "ground_state": {"method": "r²SCAN", "program": "dft", "energy_above_hull_meV_per_atom": 3, "magnetic_order": "none"}, "notes_on_the_results": {"notes": ["Every transition is moved up by 1.15 eV, which makes the least direct gap 5.77 eV, as in HSE06. That is also its band gap.", "The transition across r²SCAN's least direct gap, at Γ, is weak: its Kane energy 2|p|²/m is 0.03 eV, as a mean over polarisations. The first transition at that point whose mean Kane energy is 1 eV or more lies 0.53 eV higher.", "Direct absorption that is under 1 per μm, but can still matter in a thick piece, begins at the least direct gap of 5.77 eV.", "The polarisations' onsets lie close together: their spread, from where one reaches 1 per μm to where all do, is 0.08 eV.", "Up to 13 eV, the mean ε₂, smoothed by 0.1 eV, has peaks of 1.8 at 8.8 eV and 2.5 at 11.9 eV.", "The onsets share the error of HSE06's gap. In our tests on crystals other than halides to which it gave 4 to 6 eV, HSE06 missed 14 measured band gaps by 0.4 eV on average, nearly always too narrow, and 28 edges of absorption by as much, either way."]}, "run_times": {"this_property": ["HSE06 single point with band energies (56 atoms, 8 k-points, bands at 4 k-points): 41 s on 32 vCPUs (AMD EPYC).", "r²SCAN single point with independent-particle optics (56 atoms, 30 k-points, 365 bands, k·p interpolation between the k-points): 2.1 min on 16 vCPUs (AMD EPYC).", "r²SCAN single point with independent-particle optics (56 atoms, 30 k-points, 1 k-point for the optics, 104 empty bands): 58 s on 16 vCPUs (AMD EPYC).", "Together these used 71 vCPU-minutes."]}}